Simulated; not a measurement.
{"formula": "Sc5Co2IrIn2", "space_group": "P4/mbm", "property": "orbital make-up of the electronic states", "method": {"name": "r²SCAN, with Löwdin's projections of the states", "program": "our DFT code", "known_error": "In our tests on 61 crystals, our DFT code and VASP agreed within 0.05 eV on a centre and 1 point on a share nine times in ten, but another choice of orbitals often changes a share by 10 to 60% of itself, and typically moves a centre by 0.1 eV, or by 0.3 for an early metal's d and 0.7 for a metal's p."}, "notes": ["Our DFT code projects the states on free atoms' orbitals, made orthogonal by Löwdin's method, and our own script averages over energy, so counts and shares are approximate.", "A shell's centre is the mean energy of the middle 80% of its filled states, over all its element's atoms, and its marks are the means around their 10% and 90% points. Its count includes its share of the bonds, so a formally empty shell has one too.", "Energies are from the Fermi level, and states are counted down to −12 eV, or −17 for Sc 3d, In 5s and In 5p. A shell may have gaps between its marks, so its centre is a mean and needn't be a level. Weight in a distant band can pull a mark far out, and the centre too.", "Densities of states are of both spins, and are converged to about 5%, except beside narrow peaks and in dips. Those at the Fermi level are averaged over about 0.1 eV, so beside a steep edge they take in its tail.", "The rest of the states lies in shells that aren't named, such as most elements' outer s, or in no orbital, as between the atoms. Most metals' empty p shells aren't projected on, so their neighbours' counts and shares take in part of that weight.", "The d shell of Sc is wide enough to take in part of the neighbours' states, so its weight in the filled states and at the Fermi level can be too high.", "These states are calculated without spin–orbit coupling, which would split In 5p and Ir 5d.", "The remaining notes are on the crystal's structure and ground state.", "r²SCAN puts the magnetic metals Cr, Fe and Co too low in energy beside many of their compounds, so one that has been made can seem unstable, most of all where that element is among its competing phases.", "r²SCAN can give a metal moments that are too large, or that the real one lacks, and can choose the wrong order."], "structure": {"cell": {"a": 10.878, "c": 3.182}, "sites": [["Sc", "2c", 0, 0.5, 0.5], ["Sc", "8j", 0.0684, 0.1987, 0.5], ["Co", "4g", 0.3672, 0.8672, 0], ["Ir", "2a", 0, 0, 0], ["In", "4g", 0.1745, 0.6745, 0]], "relaxed_in": "r²SCAN", "starting_structure": "a calculated one from the Alexandria database"}, "values": {"filled_shells": {"Sc 3d": {"electrons_per_atom": 1.9, "centre_eV": -1.95, "lower_mark_eV": -4.1, "upper_mark_eV": -0.4}, "Co 3d": {"electrons_per_atom": 8.0, "centre_eV": -1.67, "lower_mark_eV": -2.6, "upper_mark_eV": -0.8}, "Ir 5d": {"electrons_per_atom": 8.2, "centre_eV": -2.92, "lower_mark_eV": -3.8, "upper_mark_eV": -1.7}, "In 5s": {"electrons_per_atom": 1.2, "centre_eV": -5.91, "lower_mark_eV": -7.5, "upper_mark_eV": -2.6}, "In 5p": {"electrons_per_atom": 2.6, "centre_eV": -2.52, "lower_mark_eV": -5.4, "upper_mark_eV": -0.6}}, "states_at_the_fermi_level_per_eV_per_atom": 0.53, "mean_states_per_eV_per_atom_in_ranges_from_the_fermi_level": {"−1.5 to 0 eV": 0.91, "−0.3 to 0 eV": 0.45, "0 to 0.3 eV": 0.57, "0 to 1.5 eV": 0.67}, "shares_at_the_fermi_level_percent": {"Sc 3d": 52, "Co 3d": 13, "In 5p": 12, "Ir 5d": 2, "In 5s": 1, "the rest": 19}, "states_at_the_fermi_level_per_eV_per_atom_of_its_element": {"Sc 3d": 0.56, "Co 3d": 0.36, "Ir 5d": 0.12, "In 5s": 0.029, "In 5p": 0.33}}, "ground_state": {"method": "r²SCAN", "program": "our DFT code", "energy_above_hull_meV_per_atom": 136, "magnetic_order": "antiferromagnetic"}, "notes_on_the_results": {"notes": ["Within 1.5 eV of the Fermi level the density of states, per eV and atom and averaged over about 0.1 eV, is highest (1.48) at −1.30 eV. Within 1.5 eV of the Fermi level it is lowest (0.39) at −0.25 eV."]}, "run_times": {"this_property": ["Our DFT code, r²SCAN single point with density of states (20 atoms, 176 k-points, 756-point k-mesh for the density of states, spin-polarised): 12 min on 16 vCPUs (Intel Xeon)."]}}